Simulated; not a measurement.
{"formula": "Na5Nd4Si4O16F", "space_group": "I-4", "property": "lattice thermal conductivity", "of": {"temperature_K": 600}, "method": {"name": "the phonons' Boltzmann equation with three-phonon, four-phonon and isotope scattering, and wave-like tunnelling between branches, on forces from r²SCAN", "program": "Our DFT code, phono3py 4.13 and FourPhonon 1.3, with our own scripts for the force constants", "known_error": "In our tests near 300 K, some in PBEsol, crystals that were too anharmonic for this method or had imaginary modes came out at 0.3 to 4 times the measured value."}, "notes": ["The crystal is taken as perfectly ordered, and any mixing of its elements on one kind of site, as in a solid solution, would usually lower the conductivity, and greatly if their masses differ widely.", "An element's sites are numbered in the order in which the structure lists them.", "Wavevectors q are in the reciprocal axes of the conventional cell.", "Our tests of these vibrations against measurement had no crystal with a partly filled 4f shell in the core.", "The remaining notes are on the crystal's structure and ground state.", "Nd is calculated as trivalent, with its 4f electrons held in the core, so their moment and levels are left out. Its PAW file is pslibrary's, regenerated with an added f projector that was set by agreement with VASP.", "The gap in r²SCAN is usually too narrow, but the 4f levels that are left out, above all Pr's and Tb's, can really lie inside a wide gap, and make the real one narrower still."], "caution": "Some of these results are doubtful; see the notes after them.", "values": {"conductivity_W_per_m_K": null}, "structure": {"cell": {"a": 11.922, "c": 5.483}, "sites": [["Na", "2a", 0, 0, 0], ["Na", "8g", 0.0887, 0.3944, 0.4849], ["Nd", "8g", 0.1171, 0.8159, 0.4788], ["Si", "8g", 0.1016, 0.2476, 0.9905], ["O", "8g", 0.0362, 0.2155, 0.7396], ["O", "8g", 0.0464, 0.184, 0.2231], ["O", "8g", 0.106, 0.3835, 0.0293], ["O", "8g", 0.2021, 0.7697, 0.0532], ["F", "2b", 0, 0, 0.5]], "relaxed_in": "r²SCAN", "starting_structure": "a calculated one from the Materials Project"}, "ground_state": {"method": "r²SCAN", "program": "our DFT code", "energy_above_hull_meV_per_atom": 0, "magnetic_order_without_4f_moments": "none"}, "notes_on_the_results": {"notes": ["The conductivity isn't settled, since the calculation gives its phonons a mean width of 14.4% of their frequencies, which is too wide for the method, whose limit is 8%. That width may be the method's error, since the crystal has stiff bonds, with phonons up to 1030 cm⁻¹, and where such bonds swing, as in a molecular ion, this method can overstate four-phonon scattering. Without four-phonon scattering, whose calculated rates are unsure once they are so high, the mean width would be 6.5%. The fitted force constants give no imaginary phonon.", "The solution itself came to 0.90 W/(m K), as a mean over directions. That and the figures below may be far off, and count as no values. In our tests, crystals that were too anharmonic mostly came out at 0.4 to 0.9 times their measured conductivities, but CuI at 4 times. The force constants were fitted to the forces in 70 randomly displaced supercells, with Born charges found by perturbation theory in our DFT code with r²SCAN.", "By direction, the solution came to 0.82 W/(m K) in the plane of a and b, and 1.06 along c.", "The heat capacity is 2.90 MJ/(m³ K). In displacements as large as classical thermal motion's, the cubic forces are 21% of the harmonic ones. The strongest bonds set that figure, which says little of a loosely held atom. Over all the modes, most of which carry little heat, the phonons' widths are on average 14.4% of their frequencies, and would be 6.5% without four-phonon scattering. Four-phonon collisions make 30% of the scattering of those that carry the heat.", "Half of the heat is carried by phonons below 45 cm⁻¹, and nine tenths below 396, in a spectrum that reaches 1030 and whose widest gap runs from 560 to 834. Half is carried by free paths of over 3.1 nm, in modes that hold 0.41% of the heat capacity. Half is carried by phonons that are faster than 2.6 km/s, and half by those that live longer than 1.2 ps. These medians follow whichever modes still carry the heat, so more scattering can raise them.", "By frequency, in steps of 100 cm⁻¹ from zero, the shares of the heat are 70, 7, 8, 5, 1, 3, 0, 0 and 1%, with 4% above 900. By branch, counted from the lowest at each wavevector, the first 6 carry 20, 38, 7, 1, 1 and 1%, and the other 84 together 32%.", "These are the 8 modes with the largest shares of the heat on this mesh of 162 wavevectors, each with its number of equivalent wavevectors, its frequency, speed and lifetime, and their joint share: branch 2 at q = (1/3, 0, 1/9), ×8, 36 cm⁻¹, 3.0 km/s, 2.6 ps, 8.5%; branch 2 at q = (1/3, 0, 0), ×4, 30 cm⁻¹, 3.0 km/s, 4.0 ps, 8.1%; branch 2 at q = (0, 0, 1/9), ×2, 23 cm⁻¹, 3.3 km/s, 7.9 ps, 6.3%; branch 1 at q = (0, 0, 1/9), ×2, 23 cm⁻¹, 3.3 km/s, 7.9 ps, 6.3%; branch 3 at q = (0, 0, 1/9), ×2, 39 cm⁻¹, 5.3 km/s, 2.1 ps, 4.3%; branch 2 at q = (1/3, 0, 2/9), ×8, 51 cm⁻¹, 2.9 km/s, 1.7 ps, 3.8%; branch 1 at q = (1/3, 0, 1/9), ×8, 32 cm⁻¹, 2.5 km/s, 1.3 ps, 3.1%; branch 1 at q = (1/3, 0, 0), ×4, 26 cm⁻¹, 2.7 km/s, 1.8 ps, 3.1%. The modes nearest Γ also stand for the longer waves that the mesh misses, so their shares, and those of the lowest frequencies, depend on the mesh. The four-phonon rates are sampled at random, so the lifetime and share of a mode that is scattered mostly that way can be far off.", "It would be 19% higher without four-phonon scattering, the same with one isotope of each element, and the same by relaxation times, which treat every collision as resisting the flow. Tunnelling between modes gives 73% of it, or 0.66 W/(m K), which is left out of the shares of the heat above. Our own correction for the longest sound waves, which phono3py's mesh samples poorly, gives 4% of the conductivity. In grains of 100 nm, whose walls scatter every phonon, it is 0.88 W/(m K), or 98% as much. That includes 0.66 W/(m K) of tunnelling, which was calculated again with the walls' scattering added to the modes' widths. Of the heat in those grains, tunnelling aside, half is carried below 51 cm⁻¹ and nine tenths below 420, and the lowest three branches carry 62%. With tunnelling, the conductivity within such a grain is 0.81 W/(m K) along a, 0.81 along b and 1.03 along c. Tunnelling isn't calculated again for the mean values without four-phonon scattering and with one isotope of each element, but is held at 0.66 W/(m K).", "By the fitted force constants, the lowest optical mode at Γ is 62 cm⁻¹, with 59% of its kinetic energy on Na (57% on Na1), 15% on O and 13% on Nd; and the lowest mode of the waves that double the cell, at q = (1/2, 1/2, 0), is 44 cm⁻¹, moving the atoms mostly perpendicular to c, with 56% of its kinetic energy on Nd and 26% on O. A mode can be low because its atoms are heavy, so these shares needn't show which atom is held most loosely.", "At 600 K its phonons are strongly damped. Heat then also shifts their frequencies, which is left out, and can change the value by a third or more. The widths and the four-phonon share may be too high, and the conductivity too low, since the crystal has stiff bonds, with phonons up to 1030 cm⁻¹, and where such bonds swing, as in a molecular ion, this method can overstate four-phonon scattering. The 4f levels of Nd, which scatter phonons and hold heat in a real crystal, are left out.", "A separate calculation of its harmonic spectrum, by frozen waves, found no imaginary mode at its own wavevectors."]}, "run_times": {"this_property": ["Drawing of randomly displaced supercells: 3 s on 4 vCPUs (AMD EPYC).", "Our DFT code, r²SCAN single point, 8 runs (90 atoms): from 16 s (1 k-point) to 36 s (2 k-points) on 4 vCPUs, summing to 3.5 min.", "Our DFT code, r²SCAN single point, 66 runs: from 10 s (150 atoms, 1 k-point) to 50 s (150 atoms, 2×2×2 k-mesh) on 16 vCPUs, summing to 21 min.", "Our DFT code, r²SCAN DFPT permittivity and Born charges with their ground state (30 atoms, 24 k-points): 2.1 min on 16 vCPUs (AMD EPYC).", "phono3py and FourPhonon, phonon Boltzmann transport with three-phonon scattering and randomly sampled four-phonon processes, after a fit of force constants to given forces (30 atoms, 162 three-phonon q-points): 8.5 min on 16 vCPUs (Intel Xeon).", "Together these used 8.8 vCPU-hours."]}}